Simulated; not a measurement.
{"formula": "Hf2Zr3Cu3", "space_group": "Immm", "property": "orbital make-up of the electronic states", "method": {"name": "r²SCAN, with Löwdin's projections of the states", "program": "our DFT code", "known_error": "In our tests on 61 crystals, our DFT code and VASP agreed within 0.05 eV on a centre and 1 point on a share nine times in ten, but another choice of orbitals often changes a share by 10 to 60% of itself, and typically moves a centre by 0.1 eV, or by 0.3 for an early metal's d and 0.7 for a metal's p."}, "notes": ["Our DFT code projects the states on free atoms' orbitals, made orthogonal by Löwdin's method, and our own script averages over energy, so counts and shares are approximate.", "A shell's centre is the mean energy of the middle 80% of its filled states, over all its element's atoms, and its marks are the means around their 10% and 90% points. Its count includes its share of the bonds, so a formally empty shell has one too.", "Energies are from the Fermi level, and states are counted down to −12 eV, or −17 for Hf 5d and Zr 4d. A shell may have gaps between its marks, so its centre is a mean and needn't be a level. Weight in a distant band can pull a mark far out, and the centre too.", "Densities of states are of both spins, and are converged to about 5%, except beside narrow peaks and in dips. Those at the Fermi level are averaged over about 0.1 eV, so beside a steep edge they take in its tail.", "The rest of the states lies in shells that aren't named, such as most elements' outer s, or in no orbital, as between the atoms. Most metals' empty p shells aren't projected on, so their neighbours' counts and shares take in part of that weight.", "These states are calculated without spin–orbit coupling, which would split Hf 5d."], "caution": "The crystal's structure or ground state is in some doubt; see the notes after the results.", "structure": {"cell": {"a": 3.222, "b": 4.807, "c": 19.235}, "sites": [["Hf", "4i", 0, 0, 0.2297], ["Zr", "2a", 0, 0, 0], ["Zr", "4j", 0.5, 0, 0.3787], ["Cu", "2c", 0.5, 0.5, 0], ["Cu", "4j", 0.5, 0, 0.1153]], "relaxed_in": "r²SCAN", "starting_structure": "a calculated one from the Alexandria database"}, "values": {"filled_shells": {"Hf 5d": {"electrons_per_atom": 3.1, "centre_eV": -1.85, "lower_mark_eV": -3.9, "upper_mark_eV": -0.4}, "Zr 4d": {"electrons_per_atom": 3.2, "centre_eV": -1.88, "lower_mark_eV": -4.3, "upper_mark_eV": -0.3}, "Cu 3d": {"electrons_per_atom": 9.6, "centre_eV": -3.38, "lower_mark_eV": -4.0, "upper_mark_eV": -2.4}}, "states_at_the_fermi_level_per_eV_per_atom": 0.76, "mean_states_per_eV_per_atom_in_ranges_from_the_fermi_level": {"−1.5 to 0 eV": 0.86, "−0.3 to 0 eV": 0.84, "0 to 0.3 eV": 0.78, "0 to 1.5 eV": 0.9}, "shares_at_the_fermi_level_percent": {"Zr 4d": 50, "Hf 5d": 26, "Cu 3d": 8, "the rest": 17}, "states_at_the_fermi_level_per_eV_per_atom_of_its_element": {"Hf 5d": 0.79, "Zr 4d": 1.02, "Cu 3d": 0.15}}, "ground_state": {"method": "r²SCAN", "program": "our DFT code", "energy_above_hull_meV_per_atom": 88, "magnetic_order": "ferromagnetic", "kind_of_order_is_decided_in_this_method": false}, "notes_on_the_results": {"notes": ["Within 1.5 eV of the Fermi level the density of states, per eV and atom and averaged over about 0.1 eV, is highest (1.11) at +1.25 eV. Within 1.5 eV of the Fermi level it is lowest (0.72) at −1.05 eV.", "The remaining notes are on the crystal's structure and ground state.", "The magnetic order is undecided, since the lowest states are too close to rank with confidence. DFT often gives a metal weak moments that the real one lacks, so this one's may not be real."]}, "run_times": {"this_property": ["Our DFT code, r²SCAN single point with density of states (8 atoms, 11×11×11 k-mesh, 21×21×21 k-mesh for the density of states, spin-polarised): 7.4 min on 16 vCPUs (Intel Xeon)."]}}